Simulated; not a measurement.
{"formula": "CsK3Na2As2", "space_group": "P3m1", "property": "band gap", "method": {"name": "HSE06, without phonons or spin–orbit coupling, but for the values that name the coupling", "program": "dft", "known_error": "In our tests on 27 semiconductors to which it gave under 1 eV, HSE06 missed the measured gap by 0.2 eV on average."}, "notes": ["In our tests on 16 gaps under 4 eV, HSE06 with the coupling was 0.2 eV narrower than measured on average, and it can be 1 eV narrower in an ionic crystal."], "structure": {"cell": {"a": 5.319, "c": 11.016}, "sites": [["Cs", "1a", 0, 0, 0], ["K", "1a", 0, 0, 0.3311], ["K", "1b", "1/3", "2/3", 0.494], ["K", "1b", "1/3", "2/3", 0.809], ["Na", "1c", "2/3", "1/3", 0.1857], ["Na", "1c", "2/3", "1/3", 0.648], ["As", "1a", 0, 0, 0.6522], ["As", "1b", "1/3", "2/3", 0.181]], "relaxed_in": "r²SCAN+rVV10", "starting_structure": "a calculated one from the Open Quantum Materials Database"}, "values": {"band_gap_eV": 0.8, "gap_type": "direct", "valence_top_at": "Γ", "conduction_bottom_at": "Γ", "least_direct_gap_eV": 0.8, "band_gap_with_spin_orbit_eV": 0.73}, "ground_state": {"method": "r²SCAN+rVV10", "program": "dft", "energy_above_hull_meV_per_atom": 12, "band_gap_eV": 0.6, "magnetic_order": "none"}, "notes_on_the_results": {"notes": ["The gap with spin–orbit coupling is HSE06's, less the 0.07 eV that the coupling takes from the gap in r²SCAN on this structure."]}, "run_times": {"this_property": ["HSE06 single point with band energies (8 atoms, 75 k-points, bands at 5 k-points): 42 s on 16 vCPUs (AMD EPYC).", "r²SCAN single point, 2 runs (8 atoms): 12 s (50 k-points) and 21 s (196 k-points) on 4 vCPUs (Intel Xeon).", "r²SCAN single point with band energies, 2 runs (8 atoms, 108 k-points): 16 s (bands at 4 k-points) and 32 s (bands at 81 k-points) on 4 vCPUs (Intel Xeon).", "r²SCAN+SOC single point with band energies (8 atoms, 75 k-points, with a search for the band edges over many further k-points): 50 s on 16 vCPUs (Intel Xeon).", "Together these used 30 vCPU-minutes.", "Of these, the runs added for a study of the band edges with spin–orbit coupling (methods run: r²SCAN, r²SCAN+SOC) used 19 vCPU-minutes.", "A calculation may also rest on runs that weren't added for it."]}}